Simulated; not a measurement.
{"formula": "Cs2AmO2F4", "space_group": "C2/m", "property": "relaxed structure and formation energy", "method": {"name": "r²SCAN", "program": "dft", "known_error": "On compounds of Pa to Cm in our tests, with or without rVV10, it missed over 50 measured formation enthalpies by 0.07 to 0.08 eV per atom and 147 volumes by 2.2% on average."}, "notes": ["DFT took every step of the relaxation. No distortion of lower symmetry was looked for, except any that an order of spins or orbitals brings, so the crystal may be unstable against one.", "The values with spin–orbit coupling rest on a further run, with no atom moved and the spins started along c. All the others leave it out. With Pa to Cm we haven't tested the coupling's effect on the formation energy against measurement, and it can differ much between functionals and between programs.", "The hull is built from a list of measured and predicted phases of these elements, in the same method. Most of those were relaxed by a learned potential and then loosely by DFT, which in a few left the potential's cell as it was.", "In our tests the cohesive energies of Th to Cm missed by up to 1 eV per atom.", "The density takes Am's mass number as 243.", "Our list of phases has no other structure of this formula, so none was compared.", "Nearly all the compounds of Am from which the hull is built are copies of like elements' compounds, so a missing competing phase is likelier than usual.", "A partly filled 5f shell has several states in r²SCAN, and a calculation can end in one that is up to 0.1 eV per atom above the lowest, with another gap and another ranking of the magnetic orders. In our tests against measurement, r²SCAN bound trivalent americium too weakly, by about 0.8 eV for each Am atom, and tetravalent by 0.4. So it can make americium divalent where it really isn't.", "The moments on americium are the spins alone, without the orbital moment, which opposes the spin and is usually as large or larger. The real moments on americium, and their order, may be quite different, or they may vanish.", "Americium has no stable isotope, so this crystal is radioactive.", "With spin–orbit coupling a gap in r²SCAN is usually too narrow, so it needn't be nearer the real one than the gap without.", "r²SCAN can choose the wrong magnetic order, or give one to a crystal that really has none."], "caution": "Some of these results are doubtful; see the notes after them.", "values": {"formation_energy_eV_per_atom": -2.867, "energy_above_hull_meV_per_atom": 0, "cohesive_energy_eV_per_atom": 4.29, "band_gap_eV": 1.77, "gap_is_direct": false, "least_direct_gap_eV": 1.78, "density_g_per_cm3": 5.65, "volume_Å3_per_atom": 20.13, "magnetic_order": "ferromagnetic", "kind_of_order_is_decided_in_this_method": false, "net_moment_μB_per_formula_unit": 3.0, "formation_energy_with_spin_orbit_eV_per_atom": -2.939, "band_gap_with_spin_orbit_eV": 1.61, "dimensions_of_bonding": 3, "is_polar": false, "nearest_neighbours_Å": {"Am–O": 1.76, "Am–F": 2.21, "Cs–F": 3.05}, "neighbours": {"Cs": "8 F (2 at 3.05, 2 at 3.11 and 4 at 3.24 Å) and 4 O (1 at 3.31, 2 at 3.42 and 1 at 3.57 Å) [distorted CsF₈O₄ anticuboctahedron]", "Am": "2 O at 1.76 Å (180° apart) and 4 F at 2.21 Å [AmO₂F₄ octahedron, uneven bonds, angles 82 to 98°]", "O": "1 Am at 1.76 Å and 4 Cs (1 at 3.31, 2 at 3.42 and 1 at 3.57 Å)", "F": "1 Am at 2.21 Å and 4 Cs (1 at 3.05, 1 at 3.11 and 2 at 3.24 Å)"}, "shortest_distances_of_other_pairs_Å": {"Cs–Cs": 4.0}, "lowest_mixture_of_other_formulas": [{"formula": "Cs3AmF7", "space_group": "Cm", "share_of_atoms": 0.611, "formation_energy_eV_per_atom": -3.292, "structure_is_by_analogy": true}, {"formula": "AmO2", "space_group": "Fm-3m", "share_of_atoms": 0.167, "formation_energy_eV_per_atom": -3.092}, {"formula": "O2", "space_group": "C2/m", "share_of_atoms": 0.111, "formation_energy_eV_per_atom": -0.028, "structure_is_from": "the Materials Project"}, {"formula": "CsF", "space_group": "Fm-3m", "share_of_atoms": 0.111, "formation_energy_eV_per_atom": -2.856, "structure_is_from": "the Materials Project"}], "energy_above_that_mixture_meV_per_atom": -19}, "structure": {"cell": {"a": 10.924, "b": 6.766, "c": 4.903, "beta": 90.5}, "sites": [["Cs", "4i", 0.3423, 0, 0.7034], ["Am", "2a", 0, 0, 0], ["O", "4i", 0.1214, 0, 0.2369], ["F", "8j", 0.0912, 0.2465, 0.7884]], "relaxed_in": "r²SCAN", "before_relaxation": {"source": "a guess, made by putting other elements into another crystal's structure, with its cell estimated from like compounds, by learned potentials and a fit to DFT's volumes", "left_out_as_compressed": true, "compared_with": "the relaxed cell, which is over 3% larger"}}, "notes_on_the_results": {"notes": ["The lowest orders that were compared lie within 1 meV per magnetic atom of each other, so in this method the crystal would order only below about 10 K, if at all, unless other pairs of spins couple more strongly.", "The formation energy is relative to bcc Cs, distorted double hcp Am (antiferromagnetic in r²SCAN, unlike the real metal), O₂ molecules and F₂ molecules.", "The relaxed crystal is itself among the listed phases, one built by analogy with a form of Cs₂UO₂F₄.", "The magnetic order is undecided, since the lowest states are too close to rank with confidence.", "The band gap is indirect, from the zone-boundary point k = (1, 0, −0.5) to the zone-boundary point k = (0, 0, 0.5). Both edges of the gap belong to the majority spin. The least direct gap within one spin lies at the zone-boundary point k = (0, 0, 0.5). r²SCAN puts the filled 5f levels of americium too high and the empty ones too low, so the real gap may be much wider than r²SCAN's, as it was by 1.5 to 2 eV in our tests of three dioxides. Here k is in the reciprocal axes of the conventional cell."]}, "run_times": {"relaxation_and_ground_state": ["r²SCAN single point, 11 runs: from 6 s (9 atoms, 50 k-points, light settings) to 40 s (18 atoms, 25 k-points, spin-polarised, light settings) on 4 vCPUs, summing to 4.3 min.", "r²SCAN single point, 17 runs (spin-polarised): from 13 s (9 atoms, 243 k-points) to 1.8 min (36 atoms, 20 k-points, light settings) on 16 vCPUs, summing to 11 min.", "r²SCAN relaxation (9 atoms, 50 k-points, spin-polarised, 11 steps): 45 s on 16 vCPUs (Intel Xeon).", "r²SCAN single point with band energies, 2 runs (9 atoms, 240 k-points, spin-polarised): 21 s (bands at 45 k-points) and 26 s (bands at 109 k-points) on 16 vCPUs.", "r²SCAN single point with band energies (9 atoms, 32 k-points, bands at 16 k-points, spin-polarised): 13 s on 4 vCPUs (Intel Xeon).", "r²SCAN+SOC single point with band energies, 2 runs (9 atoms, 32 k-points): 22 s (bands at 16 k-points) and 79 s (with a search for the band edges over many further k-points) on 16 vCPUs (AMD EPYC).", "Together these used 4.1 vCPU-hours."]}}